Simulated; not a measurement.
{"formula": "Sc6NiTe2", "space_group": "P-62m", "property": "electric field gradients and quadrupole couplings", "method": {"name": "r²SCAN", "program": "our DFT code", "known_error": "In our tests on 74 crystals, none a known magnet or with a U, 83 quadrupole couplings lay typically 10% from the measured ones, but small ones can be far off, and in four salts with nearly degenerate d orbitals Fe's Mössbauer splittings were mostly 1.6 to 3 times too large."}, "notes": ["The gradients are for atoms at rest. Vzz is the tensor's principal value of largest size. A coupling is the size of eQVzz/h, for the isotope's tabulated quadrupole moment Q (Stone, IAEA, INDC(NDS)-0833, 2021). A site's number counts its element's sites in the structure's order.", "Spin–orbit coupling is left out, which can move the gradients at and beside Te. In our tests it moved some heavy elements' by next to nothing, and Bi's in Bi₂Se₃ by over half.", "The gradient at Ni is less sure than the known error says. In our repeats of gradients over 0.3 × 10²¹ V/m² that passed our other checks, our DFT code's and VASP's sizes differed by over a quarter at 17 of 48 sites of Ni and 12 of 44 of Ir, against 4% of all others.", "The gradients are those of the magnetic state, whose order, uneven filling of the orbitals or slight distortion can give a site a gradient or an asymmetry that the structure's symmetry forbids. Where it makes a site's atoms differ, the largest is given. An NQR line leaves out the hyperfine field of that order, which would split it."], "caution": "Some of these results are doubtful; see the notes after them.", "values": {"sites": {"Sc1": {"Vzz_1e21_V_per_m2": -2.84, "asymmetry": 0.67, "Vzz_axis": "at right angles to c (towards a neighbouring Ni)", "isotope": "45Sc", "quadrupole_coupling_size_MHz": 15.1, "highest_NQR_line_MHz": 3.08}, "Sc2": {"Vzz_1e21_V_per_m2": -2.04, "asymmetry": 0.66, "Vzz_axis": "along c", "isotope": "45Sc", "quadrupole_coupling_size_MHz": 10.9, "highest_NQR_line_MHz": 2.22}, "Ni": {"Vzz_1e21_V_per_m2": 8.08, "asymmetry": 0.0, "isotope": "61Ni", "quadrupole_coupling_size_MHz": 31.6, "highest_NQR_line_MHz": 15.8}, "Te": {"Vzz_1e21_V_per_m2": -10.1, "asymmetry": 0.0}}}, "structure": {"cell": {"a": 7.749, "c": 3.747}, "sites": [["Sc", "3f", 0.3918, 0, 0], ["Sc", "3g", 0.7632, 0, 0.5], ["Ni", "1a", 0, 0, 0], ["Te", "2d", "1/3", "2/3", 0.5]], "relaxed_in": "r²SCAN", "starting_structure": "a calculated one from the Materials Project"}, "ground_state": {"method": "r²SCAN", "program": "our DFT code", "energy_above_hull_meV_per_atom": 0, "magnetic_order": "ferromagnetic", "kind_of_order_is_decided_in_this_method": false}, "notes_on_the_results": {"notes": ["At Ni and Te, a coarser mesh of k-points may change the gradient by up to a quarter, or by 0.04 × 10²¹ V/m² where it is small.", "The remaining notes are on the crystal's structure and ground state.", "The magnetic order is undecided, since the lowest states are too close to rank with confidence. DFT often gives a metal weak moments that the real one lacks, so this one's may not be real."]}, "run_times": {"this_property": ["Our DFT code, r²SCAN single point with electric field gradients, 2 runs (9 atoms, spin-polarised): 88 s (1,377 k-points) and 3.0 min (2,662 k-points) on 16 vCPUs."]}}